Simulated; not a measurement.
{"step": "C–H → bare C + H in a nearby bond", "site": "a dangling bond on C, backed by three Si", "place": "0.9 Å into the 4H-SiC from interface 2, the C face, (000-1), of 4H-SiC under Al₂O₃", "stack": "Al₂O₃ on 4H-SiC(0001)", "series": ["H that leaves one passivated site, to end in a nearby bond (at H169, a dangling bond on C, backed by three Si) in a stack of Al₂O₃ on 4H-SiC(0001), by the charge", "the step X–H → bare X + H in a nearby bond (X is the site's own atom), at the dangling bonds in a stack of Al₂O₃ on 4H-SiC(0001)"], "model": "The clean cell has 285 atoms and is 11.1 × 11.1 Å in the plane. It repeats 12 Å of 4H-SiC and 12 Å of amorphous Al₂O₃, with no vacuum. The cell is a periodic stack of 12 Å of 4H-SiC(0001), at its own r²SCAN lattice in the plane, and 12 Å of amorphous Al₂O₃, of about 3.1 g/cm³. The channel's two faces have 13 Si–O, 7 C–Al, 6 C–O, 2 C–H and 2 Si–H bonds. The film has just enough oxygen to close every shell. The learned potentials NEP89 and PET-MAD melted the film and cooled it over about 90 ps, with restraints that kept the faces' chosen bonds, the layers and a small dipole, and kept it from crystallising. It was chosen from several such quenches for a clean gap and a weak field in the channel, in r²SCAN. r²SCAN made and undid 12 defects in it, to let it settle, and relaxed its atoms and its period. A real interface has many local structures, and this is only one model. The disorder of so small a cell leaves a built-in field of about 0.9 V/nm in the film, in HSE06, which shifts its levels with depth.", "method": "Plane-wave PAW DFT in our DFT code, with waves that fade out about a cutoff of 510 eV and end at 561, the one k-point (¼, ¼, ¼) and 0.01 eV of Gaussian smearing. A model of springs sketched routes for this step, with its possible partners and the sides from which they meet. A learned potential followed those, and proposed 4 routes. The meta-GGA r²SCAN took a single point at each one's top, and relaxed the ends of each, with all atoms free in a fixed lattice. It ran a climbing-image nudged elastic band of five inner images on 2 of them, and the one with about the lowest top is given, with a preference for the named bonds and for low ends. The screened hybrid HSE06 then relaxed that route's ends and band again. The values in the double range-separated hybrid HISS are single points on HSE06's structures. The values in the GGA RPBE are single points on r²SCAN's structures. The periodic images of each stage's fitted dipole are removed by this study's own model of layered dielectrics. Every functional's start, top and end were solved with a search for lower electronic states. This is one step at one site of one model, and another mechanism can be lower. The energies have no vibrations, tunnelling or temperature.", "known_errors": "Against 10 measured activation energies of H₂'s reaction with dangling bonds and of the H's loss, with zero-point terms, HSE06 was 0.35 eV off on average (16% of their size). That missed our marks, but beat predicting no change between like cases. The others' mean misses were: HISS 0.36 eV (17%), r²SCAN 0.39 eV (18%). At the Si and Ge of a channel, its barriers counted from H₂ in the gas were on average 0.33 eV too low (21%), and its energies to free an H atom 0.48 eV too high (18%). Some of the measured barriers count from H₂ dissolved in the oxide, which could move that first error by 0.1 eV (6%) either way. Those are all in Si, SiGe, SiC or SiO₂, and no other material's, passivant's or step's energy was checked. In 162 cases drawn at random, a wider search from another seed found a top over 0.1 eV lower in r²SCAN for 11, by up to 1.05 eV (65% of its barrier). In 124 cases, VASP's r²SCAN barrier on the same structures differed by 0.01 eV on average (0.9%).", "notes": ["In HSE06 and r²SCAN an atom over 5 Å away moves by over 0.4 Å between the ends, so the energies may include a change in the stack itself.", "The two paths differ in whether O154–Al274 and Al197–O278 change, so some of the functionals' spread may come from that."], "conventions": "The reaction energy is the end's less the start's. Each is this route's own local minimum, with the reactants or the products side by side, and their lowest form can lie well under it. Atoms keep their numbers in the clean stack, but for added ones and the site's own H, which follow those, and z runs across the layers. Each near atom is given in one periodic image, so a bond may cross the cell's edge. An IAO charge is an atom's charge in our DFT code's intrinsic atomic orbitals.", "bonds_in_HSE06": {"broken": ["C5–H286", "O154–Al274"], "formed": ["C12–H286", "O170–Al244", "Al176–O282", "O178–Al251", "Al197–O278", "Al244–H286"]}, "barrier_eV": {"HSE06": 3.14, "HISS": 3.39, "r²SCAN": 3.06, "RPBE": 2.94}, "reverse_barrier_eV": {"HSE06": 0.79, "HISS": 0.92, "r²SCAN": 0.69, "RPBE": 0.64}, "reaction_energy_eV": {"HSE06": 2.35, "HISS": 2.47, "r²SCAN": 2.37, "RPBE": 2.3}, "agreement_of_the_functionals": {"spread_of_the_barrier": "0.45 eV, or 14% of HSE06's barrier", "all_give_the_reaction_energy_one_sign": true}, "paths": {"HSE06": {"distance_along_it_angstrom": [0.0, 0.93, 1.77, 2.52, 3.26, 3.98, 4.74], "uncorrected_energy_eV": [0.0, 0.9, 3.14, 2.6, 2.52, 2.39, 2.35], "lengths_angstrom": {"C5–H286": [1.09, 1.11, 1.69, 2.39, 2.5, 2.54, 2.57], "C12–H286": [3.24, 2.37, 1.44, 1.11, 1.11, 1.11, 1.11], "Si21–H286": [2.42, 1.98, 1.73, 1.93, 1.97, 2.0, 2.01], "O154–Al274": [2.09, 2.1, 2.1, 2.1, 2.16, 2.19, 2.39], "O170–Al244": [2.77, 2.7, 2.69, 2.43, 2.1, 1.99, 1.96], "Al176–O282": [3.08, 3.05, 3.05, 3.01, 2.71, 2.3, 2.15], "O178–Al251": [2.85, 2.85, 2.85, 2.84, 2.64, 2.39, 2.27], "Al197–O278": [2.55, 2.54, 2.54, 2.53, 2.46, 2.43, 2.22], "Al244–H286": [3.52, 2.83, 2.3, 1.88, 1.85, 1.84, 1.85]}}, "r²SCAN": {"distance_along_it_angstrom": [0.0, 0.57, 1.23, 1.8, 2.58, 3.51, 4.53], "uncorrected_energy_eV": [0.0, 0.32, 1.62, 3.06, 2.58, 2.49, 2.37], "lengths_angstrom": {"C5–H286": [1.09, 1.1, 1.18, 1.71, 2.4, 2.51, 2.56], "C12–H286": [3.24, 2.73, 2.06, 1.44, 1.11, 1.11, 1.11], "Si21–H286": [2.42, 2.17, 1.81, 1.73, 1.93, 1.98, 2.01], "O170–Al244": [2.8, 2.76, 2.74, 2.73, 2.42, 2.06, 1.97], "Al176–O282": [3.1, 3.08, 3.07, 3.07, 3.04, 2.62, 2.16], "O178–Al251": [2.85, 2.85, 2.85, 2.85, 2.86, 2.54, 2.23], "Al244–H286": [3.5, 3.06, 2.65, 2.28, 1.87, 1.84, 1.84]}}}, "hydrogen's_vibrations_in_r²SCAN": {"moving_atoms_with_all_others_held": ["H286"], "harmonic_modes_per_cm": {"start": [904, 949, 2946], "top": ["1418i", 1036, 1471], "end": [720, 1237, 2776]}, "zero_point_energy_to_add_eV": {"barrier": {"H": -0.142, "D": -0.1}, "reverse_barrier": {"H": -0.138, "D": -0.098}, "reaction_energy": {"H": -0.004, "D": -0.003}}}, "rates": {"about": "Estimates as (kT/h) exp(−barrier/kT), with any zero-point term above, and with no entropy or tunnelling. They are for atoms that already lie as at that end, so the supply of a reactant isn't in them. A barrier under 0.15 eV has none, nor has a path with no top between its ends, or an end that is held or that lies over a dip. The isotope ratio is from the harmonic partition functions of the modes above. An error of 0.1 eV is a factor of 18 at 125 °C, and of 6 at 400 °C.", "forward at 125 °C": {"log10_per_second": {"HSE06": -25.0, "HISS": -28.2, "r²SCAN": -24.0, "RPBE": -22.5}, "spread_in_decades": 5.7, "rate_over_that_with_D_for_every_moving_H": 3.6}, "forward at 400 °C": {"log10_per_second": {"HSE06": -9.3, "HISS": -11.2, "r²SCAN": -8.7, "RPBE": -7.8}, "spread_in_decades": 3.4, "rate_over_that_with_D_for_every_moving_H": 2.2}, "reverse at 125 °C": {"log10_per_second": {"HSE06": 4.7, "HISS": 3.0, "r²SCAN": 5.9, "RPBE": 6.6}, "spread_in_decades": 3.6, "rate_over_that_with_D_for_every_moving_H": 3.4}, "reverse at 400 °C": {"log10_per_second": {"HSE06": 8.3, "HISS": 7.3, "r²SCAN": 9.0, "RPBE": 9.4}, "spread_in_decades": 2.1, "rate_over_that_with_D_for_every_moving_H": 2.2}}, "electrons_in_HSE06": {"gap of 4H-SiC, eV": 3.13, "start": {"iao_charges": {"H286": 0.18, "C5": -0.98, "C12": -1.09, "Si21": 1.06}}, "top": {"iao_charges": {"H286": 0.25, "C5": -1.11, "C12": -1.06, "Si21": 1.09}, "localised orbitals over the valence edge of 4H-SiC": [{"eV": 0.04, "spin": "both", "filling": 1.0, "largest_shares": {"C5": 0.22, "H286": 0.04, "C37": 0.03}}]}, "end": {"iao_charges": {"H286": 0.19, "C5": -1.17, "C12": -0.97, "Si21": 1.07}, "localised orbitals over the valence edge of 4H-SiC": [{"eV": 0.48, "spin": "both", "filling": 1.0, "largest_shares": {"C5": 0.49}}]}}, "ends_in_HSE06": {"start": [{"atom": "H286", "bonds_angstrom": {"C5": 1.094}}, {"atom": "C5", "bonds_angstrom": {"H286": 1.094, "Si17": 1.865, "Si21": 1.877, "Si22": 1.881}, "bond_angles_degrees": [105.9, 106.8, 109.3, 109.6, 112.2, 112.8]}, {"atom": "C12", "bonds_angstrom": {"Si24": 1.862, "Si27": 1.894, "Si21": 1.896, "Al244": 1.989}, "bond_angles_degrees": [103.8, 107.4, 108.2, 109.1, 110.4, 117.9]}, {"atom": "Si21", "bonds_angstrom": {"C5": 1.877, "C12": 1.896, "C9": 1.901, "C36": 1.919}, "bond_angles_degrees": [104.1, 110.0, 110.0, 110.4, 111.0, 111.2]}], "end": [{"atom": "H286", "bonds_angstrom": {"C12": 1.106, "Al244": 1.851}, "bond_angles_degrees": [97.8]}, {"atom": "C5", "bonds_angstrom": {"Si17": 1.807, "Si21": 1.812, "Si22": 1.821}, "bond_angles_degrees": [108.3, 108.7, 111.6]}, {"atom": "C12", "bonds_angstrom": {"H286": 1.106, "Si24": 1.876, "Si27": 1.933, "Si21": 1.956}, "bond_angles_degrees": [76.8, 107.9, 108.7, 111.8, 112.6, 132.2]}, {"atom": "Si21", "bonds_angstrom": {"C5": 1.812, "C36": 1.892, "C9": 1.899, "C12": 1.956}, "bond_angles_degrees": [105.0, 106.0, 107.6, 111.2, 112.8, 113.6]}]}, "near_atoms_in_HSE06_angstrom": {"start": {"H286": [-0.33, 1.6, -0.39], "C12": [0.54, -1.38, 0.56], "C5": [-0.3, 1.6, 0.7], "Si21": [1.01, 0.35, 1.19], "Al244": [0.49, -1.68, -1.4], "Si24": [-1.13, -1.79, 1.29], "C8": [-2.46, -0.53, 0.65], "Si17": [-1.99, 1.16, 1.37], "O171": [-2.5, -0.31, -0.85], "O237": [-0.75, -0.95, -2.46], "C9": [2.7, 0.88, 0.5], "O259": [2.0, -0.91, -1.92], "Al245": [2.57, 0.76, -1.51], "C36": [0.99, 0.38, 3.11], "Si27": [1.84, -2.6, 1.17], "O216": [1.52, 2.16, -2.1], "Al263": [-2.7, 1.26, -1.76], "Si22": [0.13, 3.35, 1.23], "O283": [-1.27, 2.37, -2.28], "O170": [-1.73, -3.21, -0.75], "C7": [-1.62, -3.49, 0.66], "O167": [-3.08, 2.63, -0.7], "Si30": [3.95, -0.32, 1.24], "Si25": [3.13, 2.6, 1.17], "C42": [1.86, -2.57, 3.09], "Al214": [-1.75, 3.88, -1.27], "Si52": [1.42, 2.11, 3.74], "C37": [0.13, 3.36, 3.13], "C6": [-1.2, 4.52, 0.56], "O282": [-1.89, -3.15, -3.27], "O178": [-3.89, -2.18, -2.37], "Al251": [5.46, 0.08, -2.4], "Al176": [-3.76, -5.46, -2.47], "O278": [-0.54, 1.78, -9.26], "Al197": [-1.02, -0.43, -10.43], "Al274": [-3.13, 5.24, -9.96], "O154": [-3.42, -4.39, -11.27]}, "top, those over 0.1 Å from the start": {"H286": [0.0, 0.0, 0.0], "C12": [0.46, -1.26, 0.52], "Si21": [1.05, 0.46, 1.3]}, "end, those over 0.1 Å from the start": {"H286": [0.38, -0.62, -0.22], "C12": [0.53, -1.23, 0.69], "C5": [-0.28, 1.7, 0.68], "Si21": [1.01, 0.57, 1.27], "Al244": [0.25, -2.01, -1.44], "Si24": [-1.15, -1.67, 1.39], "C8": [-2.44, -0.42, 0.7], "Si17": [-1.9, 1.27, 1.36], "O237": [-0.91, -1.23, -2.54], "O259": [1.81, -1.09, -1.84], "Al245": [2.52, 0.64, -1.49], "C36": [1.03, 0.48, 3.16], "O216": [1.58, 2.09, -2.16], "O283": [-1.22, 2.29, -2.32], "O170": [-1.36, -2.75, -0.59], "C7": [-1.53, -3.36, 0.73], "Al214": [-1.59, 3.79, -1.25], "Si52": [1.44, 2.22, 3.77], "C37": [0.16, 3.45, 3.14], "O282": [-2.47, -3.6, -2.66], "O178": [-4.02, -1.77, -2.4], "Al251": [5.56, -0.09, -2.41], "Al176": [-3.63, -5.39, -2.48], "O278": [-0.65, 1.56, -9.3], "Al197": [-0.97, -0.34, -10.4], "Al274": [-3.13, 5.06, -9.87], "O154": [-3.47, -4.28, -11.32]}}, "other_routes_in_r²SCAN": ["Its top lies 0.16 eV over the given one's."], "run_times": ["r²SCAN relaxation in our DFT code (285 atoms): 49 s on 16 vCPUs (AMD EPYC).", "r²SCAN single point with a search for lower states in our DFT code, 4 runs (285 atoms): 80 to 154 s each on 16 vCPUs (AMD EPYC, AMD EPYC 9755).", "sketches of the reaction's routes from a model of springs: 4 s on 2 vCPUs (AMD EPYC).", "searches for saddles and their ends with a learned potential, and not DFT (285 atoms): 35 s on one shared H100.", "r²SCAN single point in our DFT code, 4 runs (285 atoms): 38 to 84 s each on 16 vCPUs (AMD EPYC, AMD EPYC 9755, Intel Xeon).", "r²SCAN relaxation of a reaction's end in our DFT code, 8 runs (285 atoms): 42 to 222 s each on 16 vCPUs (AMD EPYC, Intel Xeon).", "r²SCAN elastic band in our DFT code, 2 runs (285 atoms): 622 to 798 s each on 16 vCPUs (Intel Xeon).", "HSE06 relaxation in our DFT code (285 atoms): 221 s on 16 vCPUs (AMD EPYC).", "HSE06 single point with a search for lower states in our DFT code (285 atoms): 33 s on one H200.", "HSE06 relaxation of a reaction's end in our DFT code, 2 runs (285 atoms): 336 to 1,538 s each on 16 vCPUs (Intel Xeon).", "HSE06 elastic band in our DFT code (285 atoms): 2,331 s on 32 vCPUs (Intel Xeon).", "HSE06 single point with a search for lower states in our DFT code, 3 runs (285 atoms): 475 to 1,031 s each on 32 vCPUs (AMD EPYC, Intel Xeon).", "HISS single point with a search for lower states in our DFT code, 3 runs (285 atoms): 444 to 498 s each on 32 vCPUs (AMD EPYC, Intel Xeon).", "HISS single point with a search for lower states in our DFT code (285 atoms): 75 s on one H200.", "RPBE single point with a search for lower states in our DFT code, 4 runs (285 atoms): 59 to 133 s each on 16 vCPUs (AMD EPYC, AMD EPYC 9755, Intel Xeon).", "r²SCAN displacements of hydrogen in our DFT code, 3 runs (285 atoms): 101 to 1,109 s each on 16 vCPUs (AMD EPYC, Intel Xeon)."]}